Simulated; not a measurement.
{"series": "Ions by the loss of SMe from MH(SMe), in the gas", "what_changes": "the central atom, M", "about": "These values are gathered from the members' own records, and the series may have further members that aren't given here. A pair of members is compared in the methods that have both. The methods disagree on it if two put it in opposite orders, each by more than any stated margin, and it's otherwise too close to tell if one is within that margin. Signs are counted likewise. A percentage is null where the mean size is within the margin. Agreement between methods doesn't show that they're right.", "quantities": [{"quantity": "the threshold at 0 K of dissociative attachment, with the electron on what is lost, in eV", "methods_and_checks": ["A threshold is the least energy that an electron has to bring for the parts at rest, with no barrier or resonance calculated, and a negative one means that the step gives out energy. Single points in PySCF, in a triple-zeta basis with diffuse functions (quadruple zeta for CCSD(T)), on ωB97X-D3(BJ) structures, with a shared spin–orbit shift and, unless the value is vertical, zero-point energy. A member may never have been made. Each ion has the lowest form that any start reached. Other isomers weren't searched for, and may lie lower. Thresholds of attachment aren't checked against measurements."], "members": [{"member": "e⁻ + ZnH(SMe) → ZnH + SMe⁻", "ωB97M-V": 1.56, "PBE0-D3(BJ)": 1.57, "r²SCAN-D4": 1.56, "B2GP-PLYP-D3(BJ)": 1.6, "CCSD(T)": 1.66}, {"member": "e⁻ + AlH(SMe) → AlH + SMe⁻", "ωB97M-V": 0.43, "PBE0-D3(BJ)": 0.82, "r²SCAN-D4": 0.96, "B2GP-PLYP-D3(BJ)": 0.69, "CCSD(T)": 0.56}, {"member": "e⁻ + SeH(SMe) → SeH + SMe⁻", "ωB97M-V": 0.5, "PBE0-D3(BJ)": 0.67, "r²SCAN-D4": 0.61, "B2GP-PLYP-D3(BJ)": 0.55, "CCSD(T)": 0.5}, {"member": "e⁻ + TeH(SMe) → TeH + SMe⁻", "ωB97M-V": 0.21, "PBE0-D3(BJ)": 0.39, "r²SCAN-D4": 0.31, "B2GP-PLYP-D3(BJ)": 0.3, "CCSD(T)": 0.22}], "agreement": {"margin": 0.05, "all methods": {"on_each_member's_sign": {"agree": 4, "disagree": 0}, "on_each_pair's_order": {"agree": 5, "disagree": 1}}, "PBE0-D3(BJ) against ωB97M-V": {"on_each_member's_sign": {"agree": 4, "disagree": 0}, "on_each_pair's_order": {"agree": 5, "disagree": 1}, "mean_difference": 0.188, "mean_absolute_difference_as_percent_of_the_mean_size": 27.8, "mean_absolute_difference_in_changes_between_members_as_percent_of_their_mean_size": 27.9}, "r²SCAN-D4 against ωB97M-V": {"on_each_member's_sign": {"agree": 4, "disagree": 0}, "on_each_pair's_order": {"agree": 5, "disagree": 1}, "mean_difference": 0.185, "mean_absolute_difference_as_percent_of_the_mean_size": 27.4, "mean_absolute_difference_in_changes_between_members_as_percent_of_their_mean_size": 38.8}, "B2GP-PLYP-D3(BJ) against ωB97M-V": {"on_each_member's_sign": {"agree": 4, "disagree": 0}, "on_each_pair's_order": {"agree": 5, "disagree": 1}, "mean_difference": 0.11, "mean_absolute_difference_as_percent_of_the_mean_size": 16.3, "mean_absolute_difference_in_changes_between_members_as_percent_of_their_mean_size": 17.0}, "CCSD(T) against ωB97M-V": {"on_each_member's_sign": {"agree": 4, "disagree": 0}, "on_each_pair's_order": {"agree": 5, "disagree": 1}, "mean_difference": 0.06, "mean_absolute_difference_as_percent_of_the_mean_size": 8.9, "mean_absolute_difference_in_changes_between_members_as_percent_of_their_mean_size": 11.7}}}, {"quantity": "the threshold at 0 K of dissociative ionisation, in eV", "methods_and_checks": ["A threshold is the least energy that an electron has to bring for the parts at rest, with no barrier or resonance calculated, and a negative one means that the step gives out energy. Single points in PySCF, in a triple-zeta basis with diffuse functions (quadruple zeta for CCSD(T)), on ωB97X-D3(BJ) structures, with a shared spin–orbit shift and, unless the value is vertical, zero-point energy. A member may never have been made. Each ion has the lowest form that any start reached. Other isomers weren't searched for, and may lie lower. The check that follows covers only the members that are marked as within it. On 16 measured thresholds of dissociative ionisation (of halomethanes, three hydrides and three carbonyls), ωB97M-V is off by a mean of 0.25 eV (2.1%), which passes the limit of 3% that was set beforehand, as do its trends."], "members": [{"member": "e⁻ + ZnH(SMe) → ZnH⁺ + SMe + 2 e⁻", "ωB97M-V": 11.17, "PBE0-D3(BJ)": 11.19, "r²SCAN-D4": 11.37, "B2GP-PLYP-D3(BJ)": 11.19, "CCSD(T)": 11.27}, {"member": "e⁻ + AlH(SMe) → AlH⁺ + SMe + 2 e⁻", "ωB97M-V": 10.43, "PBE0-D3(BJ)": 10.64, "r²SCAN-D4": 10.67, "B2GP-PLYP-D3(BJ)": 10.52, "CCSD(T)": 10.65}, {"member": "e⁻ + SeH(SMe) → SeH⁺ + SMe + 2 e⁻", "ωB97M-V": 12.07, "PBE0-D3(BJ)": 12.14, "r²SCAN-D4": 12.13, "B2GP-PLYP-D3(BJ)": 12.0, "CCSD(T)": 12.05}, {"member": "e⁻ + TeH(SMe) → TeH⁺ + SMe + 2 e⁻", "ωB97M-V": 11.07, "PBE0-D3(BJ)": 11.14, "r²SCAN-D4": 11.07, "B2GP-PLYP-D3(BJ)": 11.0, "CCSD(T)": 11.02}], "agreement": {"margin": 0.05, "all methods": {"on_each_member's_sign": {"agree": 4, "disagree": 0}, "on_each_pair's_order": {"agree": 5, "disagree": 0, "too_close_to_tell": 1}}, "PBE0-D3(BJ) against ωB97M-V": {"on_each_member's_sign": {"agree": 4, "disagree": 0}, "on_each_pair's_order": {"agree": 5, "disagree": 0, "too_close_to_tell": 1}, "mean_difference": 0.0925, "mean_absolute_difference_as_percent_of_the_mean_size": 0.8, "mean_absolute_difference_in_changes_between_members_as_percent_of_their_mean_size": 11.4}, "r²SCAN-D4 against ωB97M-V": {"on_each_member's_sign": {"agree": 4, "disagree": 0}, "on_each_pair's_order": {"agree": 6, "disagree": 0}, "mean_difference": 0.125, "mean_absolute_difference_as_percent_of_the_mean_size": 1.1, "mean_absolute_difference_in_changes_between_members_as_percent_of_their_mean_size": 17.1}, "B2GP-PLYP-D3(BJ) against ωB97M-V": {"on_each_member's_sign": {"agree": 4, "disagree": 0}, "on_each_pair's_order": {"agree": 6, "disagree": 0}, "mean_difference": -0.0075, "mean_absolute_difference_as_percent_of_the_mean_size": 0.6, "mean_absolute_difference_in_changes_between_members_as_percent_of_their_mean_size": 11.4}, "CCSD(T) against ωB97M-V": {"on_each_member's_sign": {"agree": 4, "disagree": 0}, "on_each_pair's_order": {"agree": 6, "disagree": 0}, "mean_difference": 0.0625, "mean_absolute_difference_as_percent_of_the_mean_size": 0.9, "mean_absolute_difference_in_changes_between_members_as_percent_of_their_mean_size": 18.5}}}, {"quantity": "the threshold at 0 K of dissociative attachment, with the electron on what remains, in eV", "methods_and_checks": ["A threshold is the least energy that an electron has to bring for the parts at rest, with no barrier or resonance calculated, and a negative one means that the step gives out energy. Single points in PySCF, in a triple-zeta basis with diffuse functions (quadruple zeta for CCSD(T)), on ωB97X-D3(BJ) structures, with a shared spin–orbit shift and, unless the value is vertical, zero-point energy. A member may never have been made. Each ion has the lowest form that any start reached. Other isomers weren't searched for, and may lie lower. Thresholds of attachment aren't checked against measurements."], "members": [{"member": "e⁻ + ZnH(SMe) → ZnH⁻ + SMe", "ωB97M-V": 2.53, "PBE0-D3(BJ)": 2.5, "r²SCAN-D4": 2.52, "B2GP-PLYP-D3(BJ)": 2.6, "CCSD(T)": 2.61}, {"member": "e⁻ + AlH(SMe) → AlH⁻ + SMe", "ωB97M-V": 2.18, "PBE0-D3(BJ)": 2.18, "r²SCAN-D4": 2.24, "B2GP-PLYP-D3(BJ)": 2.3, "CCSD(T)": 2.16}, {"member": "e⁻ + SeH(SMe) → SeH⁻ + SMe", "ωB97M-V": 0.22, "PBE0-D3(BJ)": 0.28, "r²SCAN-D4": 0.19, "B2GP-PLYP-D3(BJ)": 0.21, "CCSD(T)": 0.18}, {"member": "e⁻ + TeH(SMe) → TeH⁻ + SMe", "ωB97M-V": 0.04, "PBE0-D3(BJ)": 0.1, "r²SCAN-D4": 0.02, "B2GP-PLYP-D3(BJ)": 0.08, "CCSD(T)": 0.02}], "agreement": {"margin": 0.05, "all methods": {"on_each_member's_sign": {"agree": 3, "disagree": 0, "too_close_to_tell": 1}, "on_each_pair's_order": {"agree": 6, "disagree": 0}}, "PBE0-D3(BJ) against ωB97M-V": {"on_each_member's_sign": {"agree": 3, "disagree": 0, "too_close_to_tell": 1}, "on_each_pair's_order": {"agree": 6, "disagree": 0}, "mean_difference": 0.0225, "mean_absolute_difference_as_percent_of_the_mean_size": 3.0, "mean_absolute_difference_in_changes_between_members_as_percent_of_their_mean_size": 3.5}, "r²SCAN-D4 against ωB97M-V": {"on_each_member's_sign": {"agree": 3, "disagree": 0, "too_close_to_tell": 1}, "on_each_pair's_order": {"agree": 6, "disagree": 0}, "mean_difference": 0.0, "mean_absolute_difference_as_percent_of_the_mean_size": 2.4, "mean_absolute_difference_in_changes_between_members_as_percent_of_their_mean_size": 3.0}, "B2GP-PLYP-D3(BJ) against ωB97M-V": {"on_each_member's_sign": {"agree": 3, "disagree": 0, "too_close_to_tell": 1}, "on_each_pair's_order": {"agree": 6, "disagree": 0}, "mean_difference": 0.055, "mean_absolute_difference_as_percent_of_the_mean_size": 4.8, "mean_absolute_difference_in_changes_between_members_as_percent_of_their_mean_size": 4.5}, "CCSD(T) against ωB97M-V": {"on_each_member's_sign": {"agree": 3, "disagree": 0, "too_close_to_tell": 1}, "on_each_pair's_order": {"agree": 6, "disagree": 0}, "mean_difference": 0.0, "mean_absolute_difference_as_percent_of_the_mean_size": 3.2, "mean_absolute_difference_in_changes_between_members_as_percent_of_their_mean_size": 3.8}}}]}